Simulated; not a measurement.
{"what": "The passage of one In atom through monolayer 1H-MoSe₂ with a vacancy of one Mo and all its six Se neighbours.", "series": ["Metals through monolayer 1H-MoSe₂ with a vacancy of one Mo and all its six Se neighbours (the metal changes)", "In through openings in monolayer 1H-MoSe₂ (the opening changes)"], "method": "Plane-wave PAW DFT in our DFT code, with a smooth cutoff about 450 eV, Gaussian smearing of 0.01 eV, a dipole correction and a search for lower electronic states at each minimum and top. Structures, and every value that names no other method, are from r²SCAN+rVV10 on Γ alone, at its own lattice constant. The values of HSE06+rVV10, rev-vdW-DF2, RPBE are single points at those structures, and not their own minima or saddles. HSE06's rVV10 has our DFT code's own fitted damping. RPBE has no dispersion. Each value under energies includes the change that r²SCAN+rVV10 gave on a Γ-centred 3×3 k-mesh. The periodic cell is neutral, with one guest, and the sheet free-standing, with no substrate, metal film or field. Energies are static, with no zero-point or thermal terms, and with collinear spin and no spin–orbit coupling.", "search": "The learned potential PET-MAD-S 1.6 proposed the structures: it dropped the atom on up to ten spots of each face (or of one, where they're alike) and put it at 16 random places in the sheet, all within 3.9 Å of the defect's middle. The minima and tops given here were then relaxed in r²SCAN+rVV10, with every atom free and the cell fixed, the tops by a climbing elastic band. The atom was also dropped into the widest channel in r²SCAN+rVV10 itself. The path is the lowest over all those hops, which may be joined through copies by symmetry. Hops that looked far lower than the highest weren't climbed. No path was tried on which the atom stays behind in place of one of the sheet's, so a lower route may exist.", "lab_check": "The barriers are unchecked, as we found no measured one for a metal's passage through a known opening. Against related measurements, mostly on supported sheets or bulk crystals, r²SCAN+rVV10 missed two of our marks. Taking a top under the free atom's energy plus 0.3 eV as passable, it gave 4 of 5 reported outcomes (3 of them inferred with DFT's help), but not the only one that was blocked, Au at bilayer silica. For K on graphene it gave a binding 46% (0.46 eV) stronger, and a height just over 7% lower, than those on graphite, against marks of 25% and 7%. It met our marks on 6 bond lengths in graphene's holes (1.2% off on average; 4 are EXAFS fits of N-doped carbon powders) and on adatoms' sites and magnetism (5 of 6 right, but not Co's site).", "known_errors": "The search can miss a lower path or minimum. A second one, with other random starts and twice the effort, moved 5 of 58 random cases' barriers by over 0.1 eV: one down by 0.4 eV (53%), and four up by 8 to 14%. Another learned potential led DFT to a barrier over 0.1 eV lower in 2 of 27 (by 4 to 5%), and to such a deeper minimum in 1 of 28 (by 7% of its binding). Cells about twice as large moved 10 barriers by 0.05 eV on average (1.5% of their mean, but 45% of the smallest), and their binding energies by up to 7%, though the cases that depend most on the k-mesh weren't among them. In 4 cases VASP, on the same structures, differed by up to 0.02 eV in the barrier (at most 8%) and up to 0.13 eV in the binding energy (29% of that one).", "definitions": "A minimum counts if the guest has pulled none of the sheet's atoms from its place and lies within 4.7 Å of the defect's axis, or else only where no other was found. A landing is the lowest such one that an atom dropped from that side relaxed into, which can lie within the sheet, or at which the proposed paths stopped at over 2.2 Å from the middle on that side, if the way from there has the same top. A barrier is the path's top over that landing, so it leaves out the energy to get away again afterwards. The binding energy is the free atom's and the empty sheet's, less that of the deepest minimum that counts, which needn't lie on the path. A height is over the sheet's middle plane, as that lies about the atom. The solid metal is tetragonal In.", "empty_sheet": {"cell": "Mo26Se48", "unstrained_lattice_constant_A": 3.304, "faces_are_alike": true, "widest_straight_channel_radius_to_the_nuclei_A": 3.23, "cell_moment_muB": {"r²SCAN+rVV10": 4.0, "HSE06+rVV10": 4.0, "rev-vdW-DF2": 0.01, "RPBE": 4.0}, "highest_filled_and_lowest_empty_level_from_the_upper_vacuum_eV": {"r²SCAN+rVV10": [-5.34, -5.01], "HSE06+rVV10": [-5.64, -4.82]}, "about": "This is the lowest form that was found from starts near the plain cut. One whose atoms have hopped to other sites could be lower.", "largest_move_as_the_opening_relaxed_A": 0.41}, "free_atom_moment_muB": {"r²SCAN+rVV10": 1.0, "HSE06+rVV10": 1.0, "rev-vdW-DF2": 1.0, "RPBE": 1.0}, "outcome": "From above the atom relaxes as far as it does from below, so no barrier was found on the way in. What holds it back is the depth of its minimum. Another drop stopped further out, at a height of 2.8 Å and 2.6 eV higher in r²SCAN+rVV10, and the hop in from there wasn't climbed. In r²SCAN+rVV10 the opening holds the atom 4.5 eV more tightly than the perfect sheet does, so getting away costs more than passing.", "energies": {"barrier_from_above_eV": {"r²SCAN+rVV10": 0.0}, "binding_energy_eV": {"r²SCAN+rVV10": 5.71, "HSE06+rVV10": 5.75, "rev-vdW-DF2": 5.41, "RPBE": 4.8}, "deepest_minimum_over_the_solid_metal_eV": {"r²SCAN+rVV10": -3.07}, "deepest_minimum_over_an_adatom_on_the_perfect_sheet_eV": {"r²SCAN+rVV10": -4.5, "HSE06+rVV10": -4.43, "rev-vdW-DF2": -4.35, "RPBE": -4.32}}, "agreement": {"binding_energy": "The 4 functionals span 0.95 eV (17% of r²SCAN+rVV10's value), and agree on the sign."}, "landing_from_above": {"height_A": 0.0, "nearest_neighbours_A": {"Mo": [3.06, 3.06, 3.08, 3.08, 3.08, 3.09]}, "guest_hirshfeld_moment_muB": 0.04, "guest_bader_charge_e": 0.04, "largest_move_of_a_sheet_atom_A": 0.26, "cell_moment_muB": {"r²SCAN+rVV10": 1.0, "HSE06+rVV10": 1.0, "rev-vdW-DF2": 1.0, "RPBE": 1.0}, "highest_filled_and_lowest_empty_level_from_the_upper_vacuum_eV": {"r²SCAN+rVV10": [-5.42, -5.15], "HSE06+rVV10": [-5.69, -5.0]}}, "structures": {"about": "Cartesian positions in Å, from r²SCAN+rVV10, of the guest and of 24 of the sheet's atoms about its way.", "cell": [[14.866, 8.583, 0.0], [-14.866, 8.583, 0.0], [0.0, 0.0, 17.0]], "empty": ["Mo 3.23 -0.29 0.00", "Se 4.89 -0.98 1.68", "Se 4.89 -0.98 -1.68", "Se -2.96 1.71 1.56", "Se -2.96 1.71 -1.56", "Mo -1.33 2.95 0.00", "Se -1.60 4.72 1.68", "Se -1.60 4.72 -1.68", "Mo 1.36 2.97 0.00", "Se 2.98 1.72 1.58", "Se 2.98 1.72 -1.58", "Se 1.60 4.74 1.69", "Se 1.60 4.74 -1.69", "Mo -1.89 -2.66 0.00", "Se 0.00 -3.44 1.58", "Se 0.00 -3.44 -1.58", "Mo 1.86 -2.65 0.00", "Se 3.29 -3.75 1.69", "Se 3.29 -3.75 -1.68", "Se -3.30 -3.76 1.69", "Se -3.30 -3.76 -1.69", "Se -4.89 -0.98 1.68", "Se -4.89 -0.98 -1.68", "Mo -3.22 -0.32 0.00"], "landing_from_above": ["In 0.00 0.01 0.00", "Mo 3.08 -0.13 0.00", "Se 4.81 -0.93 1.64", "Se 4.81 -0.93 -1.65", "Se -3.09 1.78 1.64", "Se -3.09 1.78 -1.64", "Mo -1.43 2.72 0.00", "Se -1.60 4.62 1.64", "Se -1.61 4.62 -1.64", "Mo 1.43 2.72 0.00", "Se 3.09 1.78 1.64", "Se 3.09 1.78 -1.64", "Se 1.60 4.62 1.64", "Se 1.61 4.62 -1.64", "Mo -1.66 -2.58 0.00", "Se 0.00 -3.53 1.64", "Se 0.00 -3.53 -1.63", "Mo 1.66 -2.58 0.00", "Se 3.20 -3.70 1.65", "Se 3.20 -3.70 -1.64", "Se -3.20 -3.70 1.65", "Se -3.20 -3.70 -1.64", "Se -4.81 -0.93 1.64", "Se -4.81 -0.93 -1.65", "Mo -3.08 -0.13 0.00"]}, "run_times": ["relaxation with r²SCAN+rVV10 in our DFT code (3 atoms): 7 s on 8 vCPUs (AMD EPYC).", "starting structures, relaxed by the learned potential PET-MAD-S 1.6 (74 atoms): 54 s on 4 vCPUs (AMD EPYC).", "r²SCAN+rVV10 relaxations in our DFT code, with searches for lower electronic states, 22 runs (74 to 75 atoms): 1,106 to 9,395 s each on 16 vCPUs (AMD EPYC, AMD EPYC 9755, Intel Xeon).", "a search for resting places and paths, by the learned potential PET-MAD-S 1.6 (75 atoms): 144 s on 8 vCPUs (AMD EPYC).", "single points in our DFT code, with searches for lower electronic states, by r²SCAN+rVV10, rev-vdW-DF2, RPBE, 3 runs (1 to 75 atoms): 237 to 5,849 s each on 16 vCPUs (AMD EPYC, Intel Xeon).", "HSE06+rVV10 single point in our DFT code, started from r²SCAN+rVV10's, with searches for lower electronic states, 3 runs (1 to 75 atoms): 30 to 257 s each on one H100.", "r²SCAN+rVV10 relaxation of the solid metal in our DFT code (1 atoms): 17 s on 8 vCPUs (AMD EPYC)."]}